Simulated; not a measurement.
{"material": "Mg(0001) on N-ended Ta₂N(0001) (ε-Fe₂N structure)", "family": "metal films on conducting carbides and nitrides", "design": {"metal": "Mg(0001)", "substrate": "Ta2N(0001):N"}, "interface": "Mg(0001) on N-ended Ta₂N(0001) (ε-Fe₂N structure)", "metal_structure": "hcp", "model": "A clean film on a clean face, at 0 K. It is strained to a common cell with at least six of its atoms to a layer, and never to a smaller one or a multiple of that, even where the two lattices match, so it usually meets the face at many different sites. The work of adhesion is the work to part them, or twice the metal's surface energy if that is less. The contact angle follows from it by the Young–Dupré equation.", "method": "r²SCAN+rVV10 with PAW at 450 eV, in the DFT code. The learned potential PET-MAD searched for the face's reconstruction and the film's placing, and DFT relaxed the lowest that it found, with the ceramic's lower half held and the film's outer layers rigid. There is no dipole correction. Each material's crystal and surface energy, and an insulator's band edges, were calculated once beforehand, and aren't among this design's timed runs.", "check_against_measurements": {"summary": "The work of adhesion was compared with published wetting, mostly read at second hand (Samsonov 1980, Xiao 1996, Nicholas 1998, Frage 2002, and others). Nearly all is of liquid drops, whose works were divided by 0.78, the median ratio of the liquids' measured tensions to the calculated surface energies. Only six pairs on these crystals were scored, too few for a verdict. Changes between Ag, Cu, Co and Ni on TiN were 0.89 J/m² off, against 1.68 for predicting none. The one change of substrate was 2.7 J/m² off, against a single doubtful angle for Co on ZrN, so the least change is supported only for a change of metal. On TiN and TiC, Ag, Cu, Co and Sn came out 0.5 to 1.2 J/m² too high. Pairs that reacted in the laboratory or were disputed were left out, though some are allowed here, such as Co on TiC. The angle was not scored, and the height is unchecked. Those six are all on the rock salt structure. Two that were found later, Cu on Mo₂C and Ag on Ti₂SnC, were missed by 0.1 and 0.2 J/m². The second was calculated to wet fully, so its value is just twice silver's surface energy. The other structures are unchecked, as are films of Sb, Bi and compounds.", "properties": {"work of adhesion": {"bar": "missed, with an error in a change of 1.30 J/m² where at most 0.45 was allowed, on 4 independent changes where 8 were needed", "least_change_taken_as_resolved": "1.5 J/m²"}}}, "warnings": ["This face's ending names its highest atoms, or an ionic crystal's highest cation, which needn't make up its whole outer plane."], "caution": "Some of these results are doubtful; see the notes after them.", "work_of_adhesion_J_per_m2": 1.33, "work_to_part_J_per_m2": 2.36, "work_to_part_before_sides_relax_J_per_m2": 3.62, "work_to_part_by_PET_MAD_J_per_m2": 2.6, "contact_angle_degrees": 0, "metal_surface_energy_J_per_m2": 0.66, "ceramic_surface_energy_mean_of_both_faces_J_per_m2": 3.24, "first_layer_above_highest_ceramic_atom_angstrom": 1.26, "first_layer_to_nearest_ceramic_atom": {"Mg–Ta": {"least_angstrom": 2.98, "mean_angstrom": 3.03}, "Mg–N": {"least_angstrom": 2.11, "mean_angstrom": 2.15}}, "in_the_top_angstrom_of_a_cell_of_the_bare_face": "2 N and 3 Ta", "area_angstrom2": 144.8, "film_principal_strains": [0.0429, -0.0697], "angle_as_laid_between_film_shortest_in_plane_bond_and_face_shortest_repeat_degrees": 24.5, "k_mesh": [5, 1, 1], "crystals": ["Ta₂N is indexed in P-31m, with a = 5.279 Å, c = 4.921 Å, as DFT relaxed it. It started from the Materials Project's entry mp-1079438, which PET-MAD relaxed first."], "structure_relaxed_by_PET_MAD": {"cell_angstrom": [[5.279, 0.0, 0.0], [-0.0, 27.43, 0.0], [0.0, 0.0, 28.607]], "elements": ["Ta", "Ta", "Ta", "Ta", "Ta", "Ta", "Ta", "Ta", "Ta", "Ta", "Ta", "Ta", "Ta", "Ta", "Ta", "Ta", "Ta", "Ta", "N", "N", "N", "N", "N", "N", "Ta", "Ta", "Ta", "Ta", "Ta", "Ta", "Ta", "Ta", "Ta", "Ta", "Ta", "Ta", "Ta", "Ta", "Ta", "Ta", "Ta", "Ta", "N", "N", "N", "N", "N", "N", "N", "N", "N", "N", "N", "N", "Ta", "Ta", "Ta", "Ta", "Ta", "Ta", "Ta", "Ta", "Ta", "Ta", "Ta", "Ta", "Ta", "Ta", "Ta", "Ta", "Ta", "Ta", "N", "N", "N", "N", "N", "N", "Ta", "Ta", "Ta", "Ta", "Ta", "Ta", "Ta", "Ta", "Ta", "Ta", "Ta", "Ta", "Ta", "Ta", "Ta", "Ta", "Ta", "Ta", "N", "N", "N", "N", "N", "N", "N", "N", "N", "N", "N", "N", "Mg", "Mg", "Mg", "Mg", "Mg", "Mg", "Mg", "Mg", "Mg", "Mg", "Mg", "Mg", "Mg", "Mg", "Mg", "Mg", "Mg", "Mg", "Mg", "Mg", "Mg", "Mg", "Mg", "Mg", "Mg", "Mg", "Mg", "Mg", "Mg", "Mg", "Mg", "Mg", "Mg", "Mg", "Mg", "Mg", "Mg", "Mg", "Mg", "Mg", "Mg", "Mg", "Mg", "Mg", "Mg", "Mg", "Mg", "Mg", "Mg", "Mg", "Mg", "Mg", "Mg", "Mg", "Mg", "Mg", "Mg", "Mg", "Mg", "Mg", "Mg", "Mg", "Mg", "Mg", "Mg", "Mg", "Mg", "Mg"], "positions_angstrom": [[1.722, 2.978, 5.5], [4.362, 7.549, 5.5], [1.722, 12.121, 5.5], [4.362, 16.693, 5.5], [1.722, 21.264, 5.5], [4.362, 25.836, 5.5], [4.36, 1.595, 5.501], [1.721, 6.167, 5.501], [4.36, 10.738, 5.501], [1.721, 15.31, 5.501], [4.36, 19.882, 5.501], [1.721, 24.454, 5.501], [1.843, 27.429, 5.504], [4.483, 4.571, 5.504], [1.843, 9.143, 5.504], [4.483, 13.714, 5.504], [1.843, 18.286, 5.504], [4.482, 22.858, 5.504], [0.001, 0.0, 6.625], [2.64, 4.572, 6.625], [0.001, 9.144, 6.625], [2.64, 13.715, 6.625], [0.001, 18.287, 6.625], [2.64, 22.859, 6.625], [0.874, 1.514, 7.87], [3.513, 6.085, 7.87], [0.874, 10.657, 7.87], [3.513, 15.229, 7.87], [0.874, 19.8, 7.87], [3.513, 24.372, 7.87], [3.513, 3.058, 7.87], [0.874, 7.63, 7.87], [3.513, 12.202, 7.87], [0.874, 16.774, 7.87], [3.513, 21.345, 7.87], [0.874, 25.917, 7.87], [3.531, 0.0, 7.868], [0.892, 4.572, 7.868], [3.531, 9.143, 7.868], [0.892, 13.715, 7.868], [3.531, 18.287, 7.868], [0.892, 22.858, 7.868], [2.639, 1.524, 9.115], [5.279, 6.096, 9.115], [2.639, 10.667, 9.115], [5.279, 15.239, 9.115], [2.639, 19.811, 9.115], [5.279, 24.382, 9.115], [-0.0, 3.048, 9.115], [2.64, 7.62, 9.115], [-0.0, 12.191, 9.115], [2.639, 16.763, 9.115], [-0.0, 21.335, 9.115], [2.639, 25.906, 9.115], [1.753, 3.04, 10.363], [4.394, 7.612, 10.366], [1.76, 12.191, 10.367], [4.399, 16.759, 10.374], [1.76, 21.332, 10.375], [4.398, 25.901, 10.365], [4.393, 1.529, 10.366], [1.752, 6.101, 10.364], [4.398, 10.67, 10.367], [1.758, 15.238, 10.376], [4.399, 19.811, 10.375], [1.76, 24.381, 10.369], [1.761, -0.004, 10.36], [4.398, 4.57, 10.354], [1.763, 9.147, 10.359], [4.402, 13.714, 10.376], [1.764, 18.285, 10.377], [4.404, 22.858, 10.374], [-0.004, -0.008, 11.551], [2.626, 4.572, 11.541], [0.002, 9.148, 11.551], [2.64, 13.704, 11.577], [0.004, 18.285, 11.58], [2.644, 22.865, 11.574], [0.884, 1.519, 12.77], [3.546, 6.086, 12.77], [0.886, 10.648, 12.812], [3.521, 15.225, 12.818], [0.89, 19.82, 12.813], [3.524, 24.403, 12.813], [3.526, 3.054, 12.78], [0.902, 7.616, 12.766], [3.52, 12.159, 12.812], [0.88, 16.745, 12.816], [3.531, 21.34, 12.814], [0.886, 25.916, 12.806], [3.51, 0.017, 12.795], [0.837, 4.569, 12.783], [3.52, 9.122, 12.796], [0.872, 13.688, 12.817], [3.518, 18.282, 12.819], [0.881, 22.877, 12.815], [2.624, 1.568, 14.028], [0.011, 6.104, 13.928], [2.645, 10.62, 14.052], [-0.005, 15.21, 14.057], [2.646, 19.819, 14.05], [0.001, 24.415, 14.049], [-0.015, 3.034, 13.923], [2.649, 7.564, 14.031], [-0.007, 12.151, 14.06], [2.635, 16.747, 14.055], [0.012, 21.35, 14.048], [2.647, 25.943, 14.042], [7.001, 15.237, 15.295], [4.434, 13.652, 15.307], [7.004, 12.061, 15.307], [7.096, 18.288, 15.305], [4.366, 16.692, 15.301], [7.035, 21.338, 15.294], [4.389, 19.873, 15.296], [7.02, 24.496, 15.304], [9.742, 22.91, 15.305], [7.072, 27.505, 15.277], [9.668, 25.965, 15.278], [6.928, 30.52, 15.204], [9.607, 29.18, 15.294], [4.37, 34.81, 15.286], [7.002, 33.446, 15.2], [4.384, 38.024, 15.286], [7.093, 36.473, 15.28], [7.163, 16.714, 17.977], [4.713, 15.126, 17.983], [7.523, 13.54, 17.881], [6.788, 19.881, 17.975], [4.337, 18.294, 17.911], [6.464, 23.056, 17.926], [3.972, 21.474, 17.954], [6.179, 26.279, 17.922], [3.677, 24.662, 17.949], [5.923, 29.529, 17.946], [3.418, 27.898, 17.932], [5.591, 32.832, 17.878], [8.391, 31.218, 17.81], [5.317, 36.129, 17.851], [8.073, 34.503, 17.959], [5.041, 11.931, 17.967], [7.824, 37.759, 17.964], [6.526, 14.974, 20.544], [4.042, 13.361, 20.544], [6.837, 11.747, 20.544], [6.216, 18.201, 20.544], [3.732, 16.588, 20.544], [5.905, 21.428, 20.544], [3.421, 19.815, 20.544], [5.595, 24.656, 20.544], [8.39, 23.042, 20.544], [5.284, 27.883, 20.544], [8.079, 26.269, 20.544], [4.974, 31.11, 20.544], [7.768, 29.496, 20.544], [4.663, 34.337, 20.544], [7.458, 32.723, 20.544], [4.353, 37.564, 20.544], [7.147, 35.95, 20.544], [7.251, 16.588, 23.107], [4.767, 14.974, 23.107], [7.562, 13.361, 23.107], [6.94, 19.815, 23.107], [4.456, 18.201, 23.107], [6.63, 23.042, 23.107], [4.146, 21.428, 23.107], [6.319, 26.269, 23.107], [3.835, 24.656, 23.107], [6.009, 29.496, 23.107], [3.525, 27.882, 23.107], [5.698, 32.723, 23.107], [8.493, 31.11, 23.107], [5.388, 35.95, 23.107], [8.182, 34.337, 23.107], [5.077, 11.747, 23.107], [7.872, 37.564, 23.107]]}, "structure_relaxed_by_DFT": {"cell_angstrom": [[5.279, 0.0, 0.0], [-0.0, 27.43, 0.0], [0.0, 0.0, 28.607]], "elements": ["Ta", "Ta", "Ta", "Ta", "Ta", "Ta", "Ta", "Ta", "Ta", "Ta", "Ta", "Ta", "Ta", "Ta", "Ta", "Ta", "Ta", "Ta", "N", "N", "N", "N", "N", "N", "Ta", "Ta", "Ta", "Ta", "Ta", "Ta", "Ta", "Ta", "Ta", "Ta", "Ta", "Ta", "Ta", "Ta", "Ta", "Ta", "Ta", "Ta", "N", "N", "N", "N", "N", "N", "N", "N", "N", "N", "N", "N", "Ta", "Ta", "Ta", "Ta", "Ta", "Ta", "Ta", "Ta", "Ta", "Ta", "Ta", "Ta", "Ta", "Ta", "Ta", "Ta", "Ta", "Ta", "N", "N", "N", "N", "N", "N", "Ta", "Ta", "Ta", "Ta", "Ta", "Ta", "Ta", "Ta", "Ta", "Ta", "Ta", "Ta", "Ta", "Ta", "Ta", "Ta", "Ta", "Ta", "N", "N", "N", "N", "N", "N", "N", "N", "N", "N", "N", "N", "Mg", "Mg", "Mg", "Mg", "Mg", "Mg", "Mg", "Mg", "Mg", "Mg", "Mg", "Mg", "Mg", "Mg", "Mg", "Mg", "Mg", "Mg", "Mg", "Mg", "Mg", "Mg", "Mg", "Mg", "Mg", "Mg", "Mg", "Mg", "Mg", "Mg", "Mg", "Mg", "Mg", "Mg", "Mg", "Mg", "Mg", "Mg", "Mg", "Mg", "Mg", "Mg", "Mg", "Mg", "Mg", "Mg", "Mg", "Mg", "Mg", "Mg", "Mg", "Mg", "Mg", "Mg", "Mg", "Mg", "Mg", "Mg", "Mg", "Mg", "Mg", "Mg", "Mg", "Mg", "Mg", "Mg", "Mg", "Mg"], "positions_angstrom": [[1.722, 2.978, 5.5], [4.362, 7.549, 5.5], [1.722, 12.121, 5.5], [4.362, 16.693, 5.5], [1.722, 21.264, 5.5], [4.362, 25.836, 5.5], [4.36, 1.595, 5.501], [1.721, 6.167, 5.501], [4.36, 10.738, 5.501], [1.721, 15.31, 5.501], [4.36, 19.882, 5.501], [1.721, 24.454, 5.501], [1.843, 27.429, 5.504], [4.483, 4.571, 5.504], [1.843, 9.143, 5.504], [4.483, 13.714, 5.504], [1.843, 18.286, 5.504], [4.482, 22.858, 5.504], [0.001, 0.0, 6.625], [2.64, 4.572, 6.625], [0.001, 9.144, 6.625], [2.64, 13.715, 6.625], [0.001, 18.287, 6.625], [2.64, 22.859, 6.625], [0.874, 1.514, 7.87], [3.513, 6.085, 7.87], [0.874, 10.657, 7.87], [3.513, 15.229, 7.87], [0.874, 19.8, 7.87], [3.513, 24.372, 7.87], [3.513, 3.058, 7.87], [0.874, 7.63, 7.87], [3.513, 12.202, 7.87], [0.874, 16.774, 7.87], [3.513, 21.345, 7.87], [0.874, 25.917, 7.87], [3.531, 0.0, 7.868], [0.892, 4.572, 7.868], [3.531, 9.143, 7.868], [0.892, 13.715, 7.868], [3.531, 18.287, 7.868], [0.892, 22.858, 7.868], [2.639, 1.524, 9.115], [5.279, 6.096, 9.115], [2.639, 10.667, 9.115], [5.279, 15.239, 9.115], [2.639, 19.811, 9.115], [5.279, 24.382, 9.115], [0.0, 3.048, 9.115], [2.64, 7.62, 9.115], [0.0, 12.191, 9.115], [2.639, 16.763, 9.115], [0.0, 21.335, 9.115], [2.639, 25.906, 9.115], [1.751, 3.043, 10.365], [4.395, 7.616, 10.361], [1.757, 12.187, 10.366], [4.396, 16.757, 10.372], [1.759, 21.332, 10.373], [4.398, 25.902, 10.366], [4.392, 1.531, 10.362], [1.752, 6.102, 10.365], [4.399, 10.673, 10.364], [1.756, 15.24, 10.369], [4.397, 19.814, 10.371], [1.759, 24.387, 10.367], [1.768, -0.003, 10.358], [4.4, 4.572, 10.351], [1.768, 9.148, 10.357], [4.404, 13.713, 10.368], [1.768, 18.285, 10.37], [4.41, 22.859, 10.37], [0.002, -0.001, 11.544], [2.629, 4.576, 11.536], [0.005, 9.146, 11.543], [2.64, 13.707, 11.561], [0.005, 18.285, 11.564], [2.648, 22.864, 11.561], [0.901, 1.541, 12.742], [3.55, 6.107, 12.745], [0.903, 10.678, 12.769], [3.539, 15.252, 12.771], [0.912, 19.841, 12.768], [3.545, 24.422, 12.77], [3.534, 3.053, 12.754], [0.915, 7.611, 12.746], [3.535, 12.152, 12.774], [0.9, 16.733, 12.78], [3.554, 21.322, 12.78], [0.908, 25.899, 12.771], [3.498, 0.02, 12.768], [0.821, 4.577, 12.772], [3.502, 9.132, 12.767], [0.856, 13.696, 12.78], [3.506, 18.286, 12.787], [0.871, 22.878, 12.783], [2.632, 1.58, 13.994], [0.011, 6.121, 13.911], [2.646, 10.63, 14.032], [-0.006, 15.214, 14.032], [2.649, 19.814, 14.023], [0.008, 24.412, 14.013], [-0.01, 3.029, 13.897], [2.655, 7.574, 14.013], [-0.004, 12.161, 14.036], [2.64, 16.745, 14.028], [0.024, 21.345, 14.016], [2.658, 25.941, 14.01], [7.012, 15.229, 15.302], [4.404, 13.661, 15.306], [7.014, 12.093, 15.308], [7.074, 18.292, 15.311], [4.385, 16.723, 15.301], [7.064, 21.367, 15.295], [4.404, 19.868, 15.308], [7.036, 24.492, 15.315], [9.737, 22.915, 15.312], [7.061, 27.512, 15.29], [9.687, 25.988, 15.285], [6.926, 30.533, 15.228], [9.613, 29.168, 15.31], [4.382, 34.846, 15.304], [7.013, 33.45, 15.219], [4.396, 38.026, 15.289], [7.074, 36.487, 15.296], [7.185, 16.731, 17.95], [4.739, 15.14, 17.946], [7.554, 13.555, 17.885], [6.785, 19.895, 17.944], [4.348, 18.311, 17.91], [6.448, 23.073, 17.915], [3.964, 21.489, 17.932], [6.172, 26.284, 17.908], [3.664, 24.669, 17.918], [5.924, 29.536, 17.924], [3.413, 27.914, 17.917], [5.584, 32.854, 17.876], [8.402, 31.23, 17.822], [5.314, 36.151, 17.868], [8.067, 34.526, 17.934], [5.061, 11.954, 17.931], [7.831, 37.782, 17.935], [6.517, 14.979, 20.519], [4.033, 13.365, 20.519], [6.827, 11.752, 20.519], [6.206, 18.206, 20.519], [3.722, 16.592, 20.519], [5.896, 21.433, 20.519], [3.412, 19.819, 20.519], [5.585, 24.66, 20.519], [8.38, 23.046, 20.519], [5.275, 27.887, 20.519], [8.07, 26.274, 20.519], [4.964, 31.114, 20.519], [7.759, 29.501, 20.519], [4.654, 34.341, 20.519], [7.448, 32.728, 20.519], [4.343, 37.568, 20.519], [7.138, 35.955, 20.519], [7.241, 16.592, 23.082], [4.757, 14.979, 23.082], [7.552, 13.365, 23.082], [6.931, 19.819, 23.082], [4.447, 18.206, 23.082], [6.62, 23.046, 23.082], [4.136, 21.433, 23.082], [6.31, 26.274, 23.082], [3.826, 24.66, 23.082], [5.999, 29.501, 23.082], [3.515, 27.887, 23.082], [5.689, 32.728, 23.082], [8.484, 31.114, 23.082], [5.378, 35.955, 23.082], [8.173, 34.341, 23.082], [5.068, 11.752, 23.082], [7.862, 37.568, 23.082]]}, "work_of_adhesion_is_capped": "The calculated work to part is larger than the metal's own work of cohesion, so the work of adhesion is the latter. The work to part is the interface's, and a margin of under about 0.1 J/m² doesn't settle which would break first.", "notes_on_the_results": {"warnings": ["The first layer's atoms have moved sideways against one another by 0.8 Å in rms, so that layer has turned or rearranged under the rest of the film, and the results are for that structure. In PET-MAD this placing takes 2.60 J/m² to part, against a median of 2.59 for all 16.", "The ceramic's highest atom, from which the height is taken, is one N that stands 0.30 Å higher than the top of the bare face. It needn't have risen alone."]}, "run_times": ["search of a film's placings with PET-MAD (176 atoms): 159 s on 16 vCPUs (Intel Xeon).", "r²SCAN+rVV10 relaxation of a slab, 6 runs (68 to 176 atoms): 138 to 1,322 s each on 16 vCPUs (AMD EPYC, Intel Xeon)."]}